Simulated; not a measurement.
{"formula": "SrTe", "space_group": "Fm-3m", "property": "point defect", "of": {"defect": "Sr vacancy"}, "method": {"name": "r²SCAN+rVV10 supercell at one k-point, searched from several starting structures in PBEsol, corrected for its size, and set against HSE06's band edges", "program": "VASP 6.6.1, with our DFT code for the band edges and the permittivity, and pydefect 0.10.1 for the correction", "known_error": "This sort of defect wasn't checked systematically, but donors' levels deeper than 0.1 eV were 0.4 eV from measured ones on average, and anion vacancies' 0.6 eV, and localised holes were up to 0.8 eV too deep; formation energies were 0.5 eV off for Schottky and Frenkel pairs, nearly all in halides, and a like calculation of neutral oxygen vacancies was 0.8 eV off."}, "notes": ["Charges from +4 to −2 were calculated, in a supercell of 54 atoms whose images lie 14.1 Å apart. There, at one mean-value k-point, away from Γ, VASP relaxed 30 defect structures with PBEsol, and then, with r²SCAN+rVV10, the best at each charge that the defect held. A relaxation stops, often at its first step in the second functional, once it is predicted to gain under 4 meV more in the first or 8 meV in the second, and that gain is counted. One that runs out of steps may have up to 50 meV left. The size correction (after Kumagai and Oba) uses a static permittivity of 10.2.", "At a charge of 0 or above, the vacancy's holes can bond the anions around it in many ways. So further starting structures brought those anions together, or moved one towards the empty site. The most promising new structures, if any, were also relaxed in r²SCAN+rVV10, and count where it finds them clearly lower. A still lower one isn't ruled out.", "The remaining notes are on the crystal's structure and ground state.", "The gap in r²SCAN+rVV10 is typically 20 to 30% too narrow, by our tests.", "With spin–orbit coupling a gap in r²SCAN+rVV10 is usually too narrow, so it needn't be nearer the real one than the gap without."], "caution": "Some of these results are doubtful; see the notes after them.", "values": {"host_band_gap_eV": 2.45, "stable_charges": null, "transition_levels": [{"charges": "0/-1", "above_valence_band_eV": null, "below_conduction_band_eV": null}, {"charges": "-1/-2", "above_valence_band_eV": 0.79, "below_conduction_band_eV": 1.66, "kind": "hole localised at the defect"}], "formation_energy_with_fermi_level_at_valence_band_top_eV": {"0": null, "-1": 2.87, "-2": 3.66}, "formation_energy_with_fermi_level_in_mid_gap_eV": 1.21, "growth_for_these_energies": {"favours_the_defect": "most", "chemical_potentials_from_elements_at_0_K_eV": {"Sr": -4.08}, "in_equilibrium_with": ["elemental Te"]}, "opposite_growth": {"chemical_potentials_from_elements_at_0_K_eV": {"Sr": 0.0}, "in_equilibrium_with": ["elemental Sr"], "adds_to_formation_energy_eV": 4.08}, "unpaired_electrons": {"-1": 1, "-2": 0}}, "structure": {"cell": {"a": 6.666}, "sites": [["Sr", "4a", 0, 0, 0], ["Te", "4b", 0.5, 0.5, 0.5]], "relaxed_in": "r²SCAN+rVV10", "starting_structure": "a calculated one from the Materials Project"}, "ground_state": {"method": "r²SCAN+rVV10", "program": "our DFT code", "energy_above_hull_meV_per_atom": 0, "magnetic_order": "none"}, "notes_on_the_results": {"notes": ["Aligned by the mean electrostatic potential, HSE06's valence-band top lies 0.26 eV below r²SCAN+rVV10's, and its conduction-band bottom 0.13 eV above r²SCAN+rVV10's, whose gap is 2.05 eV with the supercell's settings. These values leave out spin–orbit coupling, which narrows the ground state's gap by 0.27 eV. Unless it is said below, a deep level stays put while those edges move, so its depth changes by that edge's shift.", "The level (0/−1) isn't given: a further hole may well be held like the one before it, but this method can't show how deeply. At the level (−1/−2) the hole is localised on a single Te (one with 5 Sr neighbours). Its energy is taken from the orbital that it empties, in the distorted cell with that orbital filled, since r²SCAN would spread it out, and moves with the valence-band top from r²SCAN to HSE06.", "At a charge of −2, its 6 nearest Te (at first 3.33 Å away) move about 0.05 Å outwards. At a charge of +2, one Te atom nearby moves 2.9 Å, into the empty site, and then has 4 Te at 3.10 to 3.13 Å. At a charge of −1 the defect has the localised hole. 56% of its orbital is on one Te, with 12% on another Te, 4.7 Å away. The first Te's 5 bonds to Sr, of 3.27 Å, lengthen by between 0.09 and 0.21 Å.", "At a charge of 0 it or the atoms near it can rearrange, but the best such structure that was found misses being stable by 0.54 eV where it comes nearest: one Te atom nearby moves 1.0 Å towards the site, and then has 1 Te at 2.84 Å and 1 Sr at 3.28 Å, while one other Te atom moves 1.0 Å towards the site.", "The following capture's numbers are only for information, and aren't settled, since the energy of one of its two charges isn't. At a charge of +2 the defect can capture an electron from the conduction-band bottom, which frees 1.65 eV. The atoms then move, by 7.6 amu^½ Å in mass-weighted distance, and give 0.76 eV to phonons, so the emission peaks at 0.89 eV. Of that relaxation, 0.15 eV is the correction for the cell's size, mostly for the ions' polarisation beyond it. The motion and its forces are only those within the cell. By the forces that set off that motion, the phonons' mean energy is 9 meV, and so the Huang–Rhys factor is 82. That makes the band 0.20 eV wide at half its height in the cold, and 0.47 eV at 300 K. The two states' parabolas cross 0.26 eV up, which is the classical barrier to capture without light. Any error in HSE06's gap passes into these energies. This capture is at the level (+2/+1), 0.80 eV above the valence-band top and 1.65 eV below the conduction-band bottom. That isn't among the levels above, since the state at a charge of +1 misses being stable by 0.48 eV where it comes nearest. In that state, with one unpaired electron and 55% of the atoms' spin on one Te, one Te atom nearby moves 2.5 Å, into the empty site, and then has 4 Te at 3.13 to 3.53 Å.", "These further numbers aren't settled. By r²SCAN+rVV10's own states, at +4, +3, +2, +1, 0 and −2, without the trapped one, (+2/−2) lies 0.43 eV above the valence-band top.", "Whether a charge more positive than 0 is stable isn't known, since that turns on an energy that this method can't give.", "These numbers aren't settled, and are only for information. The charges that came out stable are +2, −1 and −2. With the Fermi level at the valence-band top, the formation energy came out at 2.76 eV at a charge of +4, 2.22 eV at +3, 1.92 eV at +2, 2.72 eV at +1 and 2.79 eV or less at 0. A bound isn't a run's energy, but that of the next charge with a weakly bound carrier added. Counted from the valence-band top, the runs put the level (+2/−1) at 0.32 eV.", "With the Fermi level less than 0.62 eV below the conduction-band bottom its energy is below zero, so it would form until it had pushed the Fermi level back.", "At a charge of +2 it has in effect become Te on Sr's site beside a vacancy of Te. No barrier to that change was calculated, so a plain vacancy may persist, with other levels. Only the nearest neighbours are listed, so longer bonds may be left out. HSE06 often makes so wide a gap too narrow, by a few tenths of an eV or, in the widest, by over 2 eV, so levels may lie further from one edge or both than is given, and one just inside the true gap may be missed. The edges' error also passes into the formation energies of charged states, and of those with a shallow or localised carrier."]}, "run_times": {"this_property": ["Our DFT code, r²SCAN single point, 2 runs (2 atoms): 5 s (8×8×8 k-mesh) and 6 s (5×5×5 k-mesh) on 4 vCPUs (AMD EPYC).", "Our DFT code, r²SCAN single point with band energies, 4 runs (2 atoms): from 4 s (5×5×5 k-mesh, bands at 6 k-points) to 6 s (5×5×5 k-mesh, bands at 12 k-points) on 4 vCPUs (AMD EPYC), summing to 21 s.", "Our DFT code, HSE06 single point with band energies (2 atoms, 5×5×5 k-mesh, bands at 1 k-point): 5 s on 16 vCPUs (AMD EPYC).", "Our DFT code, r²SCAN DFPT Γ-point phonons, permittivity and Born charges with their ground state (2 atoms, 6×6×6 k-mesh, further k-points of its own for the field's response): 11 s on 4 vCPUs (AMD EPYC).", "pydefect, finite-size charge corrections, 35 runs: 2 to 4 s each on 4 vCPUs, summing to 77 s.", "Its runs, timed or not, include those on the perfect crystal, and any on an element, but not those behind its hull of competing phases."]}}